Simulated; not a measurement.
{"formula": "SrCuAsSe3", "space_group": "P2_1/m", "property": "elastic stiffness", "method": {"name": "r²SCAN, from the stresses under small strains with the atoms relaxed, at 0 K", "program": "dft", "known_error": "In our tests of r²SCAN on semiconductors and insulators without moments, the bulk modulus was typically 6% from the measured one (167 crystals), and the shear modulus 4%, mostly too high (57). The strained cells have tetrahedra with Blöchl's correction."}, "notes": ["The remaining notes are on the crystal's structure and ground state.", "r²SCAN puts Cu's and Ag's filled d levels too high, so such a compound's gap is typically 0.6 to 1.1 eV too narrow, and can close."], "caution": "Some of these results are doubtful; see the notes after them.", "structure": {"cell": {"a": 8.336, "b": 3.995, "c": 8.845, "beta": 104.24}, "sites": [["Sr", "2e", 0.1885, 0.25, 0.2541], ["Cu", "2e", 0.0723, 0.25, 0.5815], ["As", "2e", 0.667, 0.25, 0.1427], ["Se", "2e", 0.1191, 0.25, 0.8739], ["Se", "2e", 0.5554, 0.25, 0.8424], ["Se", "2e", 0.7686, 0.25, 0.4728]], "relaxed_in": "r²SCAN", "starting_structure": "a calculated one from the Alexandria database"}, "values": {"bulk_modulus_GPa": null, "shear_modulus_GPa": null, "young_modulus_GPa": null, "poisson_ratio": null, "elastically_stable": null, "elastic_constants_GPa": null, "density_g_per_cm3": 5.39}, "ground_state": {"method": "r²SCAN", "program": "dft", "energy_above_hull_meV_per_atom": 96, "magnetic_order": "none"}, "notes_on_the_results": {"notes": ["A strain of about 1% moves atoms by up to 0.27 Å, too far for the stresses to be taken as linear in it, so there are no reliable elastic constants. The crystal is very soft along that motion, or unstable. Atoms of the site As move furthest, one of them roughly along b, under the strain ε₂ = +1%, ε₄ = −1.5% (x along a and y in the plane of a and b).", "A linear fit to the stresses all the same gives, in GPa, C₁₁ = 56.0, C₁₂ = 25.9, C₁₃ = 32.8, C₂₂ = 64.6, C₂₃ = 16.4, C₃₃ = 87.5, C₄₄ = 6.9, C₅₅ = 23.8, C₆₆ = 37.3, C₁₅ = −7.2, C₂₅ = −3.2, C₃₅ = 0.6, C₄₆ = 7.9 (atoms relaxed under strains of about 1%, x along a and y in the plane of a and b). Hill's mean of those gives a bulk modulus of 39.0 GPa and a shear modulus of 17.8 GPa. These numbers may be far off, and don't count as results."]}, "run_times": {"this_property": ["r²SCAN relaxation in a fixed cell for the elastic constants, 8 runs (12 atoms, 1,024 k-points): from 64 s (9 steps) to 3.4 min (14 steps) on 16 vCPUs (AMD EPYC), summing to 17 min."]}}